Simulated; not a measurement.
{"formula": "Hf2IrAu", "space_group": "P4/mmm", "property": "electric field gradients and quadrupole couplings", "method": {"name": "r²SCAN", "program": "dft", "known_error": "These runs use's own PAW data, which differ from the ground state's."}, "notes": ["The gradients are for atoms at rest. Vzz is the tensor's principal value of largest size. A coupling is the size of eQVzz/h, for the isotope's tabulated quadrupole moment Q (Stone, IAEA, INDC(NDS)-0833, 2021).", "Spin–orbit coupling is left out, which can move the gradients at and beside Hf, Ir and Au. In our tests it moved some heavy elements' by next to nothing, and Bi's in Bi₂Se₃ by over half."], "caution": "Some of these results are doubtful; see the notes after them.", "values": {"sites": {"Hf": {"Vzz_1e21_V_per_m2": 2.71, "asymmetry": 0.0, "isotope": "177Hf", "quadrupole_coupling_size_MHz": 221, "highest_NQR_line_MHz": 47.3}, "Ir": {"Vzz_1e21_V_per_m2": -7.95, "asymmetry": 0.0, "isotope": "191Ir", "quadrupole_coupling_size_MHz": 157, "highest_NQR_line_MHz": 78.5}, "Au": {"Vzz_1e21_V_per_m2": 3.6, "asymmetry": 0.0, "Vzz_axis": "along c", "isotope": "197Au", "quadrupole_coupling_size_MHz": 47.6, "highest_NQR_line_MHz": 23.8}}}, "structure": {"cell": {"a": 3.214, "c": 7.119}, "sites": [["Hf", "2g", 0, 0, 0.2345], ["Ir", "1c", 0.5, 0.5, 0], ["Au", "1d", 0.5, 0.5, 0.5]], "relaxed_in": "r²SCAN", "starting_structure": "a calculated one from the Alexandria database"}, "ground_state": {"method": "r²SCAN", "program": "dft", "energy_above_hull_meV_per_atom": 115, "magnetic_order": "none"}, "notes_on_the_results": {"notes": ["By Löwdin's projections in the DFT code, Au's d orbitals hold 9.52 electrons, and dxy + dx²−y² − (dxz + dyz)/2 − dz² is +0.02, with z along the axis of Vzz. These counts move charge from anions to cations, so they compare only between sites with like neighbours, and to about 0.03 electron. A positive imbalance makes Vzz more positive, but uneven p orbitals, which aren't counted, often outweigh it.", "The gradient at Au is less sure than the known error says. Those of linear gold(I) were 11 to 38% too small, and those of square-planar gold(III) up to 1.9 mm/s off, most of all where the measured one is near zero.", "The gradient at Ir is less sure than the known error says.", "At Hf and Ir, a coarser mesh of k-points may change the gradient by up to a quarter, or by 0.04 × 10²¹ V/m² where it is small."]}, "run_times": {"this_property": ["r²SCAN single point with electric field gradients (4 atoms, 13,750 k-points): 79 s on 4 vCPUs (Intel Xeon).", "r²SCAN single point with electric field gradients on a coarser k-mesh as a check (4 atoms, 5,184 k-points): 3.2 min on 4 vCPUs (Intel Xeon).", "r²SCAN single point (4 atoms, 2,890 k-points): 36 s on 4 vCPUs (Intel Xeon).", "Together these used 21 vCPU-minutes."]}}